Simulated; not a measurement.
{"formula": "CaYCo", "space_group": "Cmcm", "property": "magnetic moments under pressure", "method": {"name": "r²SCAN, from cells of slightly less and more volume with the shape and atoms relaxed, at 0 K", "program": "dft", "known_error": "In our tests of r²SCAN on three strongly magnetic metals, the net moment's fall with pressure was within 12% of the measured one in two of them, but three times too small in YFe₂, and in 29 crystals whose d ln m/d ln V was 1 or more, another meta-GGA found no magnetic order in half, and typically differed by a factor of two in the rest."}, "notes": ["The remaining notes are on the crystal's structure and ground state.", "r²SCAN puts the magnetic metals Cr, Fe and Co too low in energy beside many of their compounds, so one that has been made can seem unstable, most of all where that element is among its competing phases.", "r²SCAN can give a metal moments that are too large, or that the real one lacks, and can choose the wrong order."], "structure": {"cell": {"a": 4.004, "b": 21.781, "c": 3.906}, "sites": [["Ca", "4c", 0, 0.187, 0.25], ["Y", "4c", 0, 0.4313, 0.25], ["Co", "4c", 0, 0.0252, 0.25]], "relaxed_in": "r²SCAN", "starting_structure": "a calculated one from the Alexandria database"}, "values": {"log_moment_slope_with_log_volume": 0.55, "hydrostatic_bulk_modulus_GPa": 30.5}, "ground_state": {"method": "r²SCAN", "program": "dft", "energy_above_hull_meV_per_atom": 39, "magnetic_order": "antiferromagnetic"}, "notes_on_the_results": {"notes": ["With 2% less and more volume (steps of 0.02 in ln V), and the shape and atoms relaxed, in the same magnetic order, the pressure changes by +0.64 and −0.58 GPa, which is a bulk modulus of 30.5 GPa. Each 1% of volume changes a by 0.12%, b by 0.70% and c by 0.18%.", "The integral of the spin density's size, which is 0.76 μB per atom, changes by −1.13% when squeezed and by +1.07% when stretched, so d ln m/d ln V is 0.55."]}, "run_times": {"this_property": ["r²SCAN relaxation in a fixed cell, 7 runs (12 atoms, 280 k-points, spin-polarised): from 40 s (1 step) to 91 s (4 steps) on 16 vCPUs (AMD EPYC), summing to 8.1 min."]}}